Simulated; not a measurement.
{"formula": "TlSmSe2", "space_group": "R-3m", "property": "electronic permittivity and Born charges", "method": {"name": "HSE06 perturbation theory, with the ions held, on the structure from r²SCAN+rVV10", "program": "our DFT code", "known_error": "In our tests of HSE06 on 19 crystals without moments, the electronic permittivity was typically 2% from the measured one, and at worst 35% too low, but no tested crystal had 4f in the core."}, "notes": ["The indices and the reflectance, at normal incidence, hold well below the gap and above the vibrations, and the polarisability is by Clausius and Mossotti's relation. A single permittivity is a mean over directions, and the single index and the reflectance follow from the mean electronic permittivity. The principal indices are listed lowest first, and the birefringence is their spread.", "Tensors have x along a and y in the plane of a and b, and a Born tensor is that of the atom at its site's listed position, with a row for each direction of the field.", "The structure's stability wasn't tested in HSE06.", "The values leave out spin–orbit coupling.", "The remaining notes are on the crystal's structure and ground state.", "Sm is calculated as trivalent, with its 4f electrons held in the core, so their moment and levels are left out. Its PAW file is pslibrary's, regenerated with an added f projector that was set by agreement with VASP.", "Sm's empty 4f level may really lie below the conduction band, and narrow the gap.", "The gap in r²SCAN+rVV10 is typically 20 to 30% too narrow, by our tests.", "The ground state's values with spin–orbit coupling are our DFT code's without it, plus the changes that VASP finds in r²SCAN, since our DFT code can't add it with our PAW files that hold 4f electrons in the core."], "caution": "Some of these results are doubtful; see the notes after them.", "values": {"electronic_permittivity": 7.26, "refractive_index": 2.7, "principal_refractive_indices": [2.665, 2.665, 2.755], "birefringence": 0.091, "reflectance_below_the_gap": 0.21, "electronic_polarisability_Å3_per_formula_unit": 19.1, "electronic_permittivity_tensor": [[7.1, 0, 0], [0, 7.1, 0], [0, 0, 7.59]], "born_charges_e": [{"site": "Tl", "mean": 2.16, "tensor": [[1.7, 0, 0], [0, 1.7, 0], [0, 0, 3.09]]}, {"site": "Sm", "mean": 3.8, "tensor": [[4.29, 0, 0], [0, 4.29, 0], [0, 0, 2.81]]}, {"site": "Se", "mean": -2.98, "tensor": [[-3.0, 0, 0], [0, -3.0, 0], [0, 0, -2.95]]}]}, "structure": {"cell": {"a": 4.217, "c": 23.036}, "sites": [["Tl", "3a", 0, 0, 0], ["Sm", "3b", 0, 0, 0.5], ["Se", "6c", 0, 0, 0.2369]], "relaxed_in": "r²SCAN+rVV10", "starting_structure": "a calculated one from the Materials Project"}, "ground_state": {"method": "r²SCAN+rVV10", "program": "our DFT code", "energy_above_hull_meV_per_atom": 0, "magnetic_order_without_4f_moments": "none"}, "notes_on_the_results": {"notes": ["The field's first k-mesh was too coarse, so HSE06's response is from a finer one.", "Where the gap without exact exchange is narrow or closed, as it is here, HSE06's electronic permittivity can be far off."]}, "run_times": {"this_property": ["Our DFT code, HSE06 single point (4 atoms, 49 k-points): 29 s on 16 vCPUs (Intel Xeon).", "Our DFT code, HSE06 DFPT permittivity and Born charges with their ground state (4 atoms, 49 k-points): 8.1 min on 16 vCPUs (Intel Xeon).", "Our DFT code, HSE06 DFPT permittivity and Born charges with their ground state (4 atoms, 196 k-points, 256-point k-mesh for the field's response in a reduced basis, 2,376-point k-mesh for the sum of the electric susceptibility, 3×3×3 k-mesh for the exact exchange in that response): 11 min on 32 vCPUs (AMD EPYC).", "Our DFT code, r²SCAN DFPT permittivity and Born charges with their ground state, 2 runs (4 atoms): 46 s (49 k-points) and 4.3 min (196 k-points, 256-point k-mesh for the field's response in a reduced basis, 2,376-point k-mesh for the sum of the electric susceptibility) on 4 vCPUs.", "Together these used 8.6 vCPU-hours."]}}